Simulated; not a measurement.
{"formula": "Fr3CoO3", "space_group": "P2_1/m", "property": "magnetic ordering temperature, exchange couplings and magnons", "method": {"name": "r²SCAN+U+rVV10 (U = 2.3 eV on Co) fit to collinear orders' energies, with a classical Monte Carlo", "program": "The DFT code and UppASD 6.0.2", "known_error": "On oxides and fluorides with a U it was mostly too low, and came within a quarter of the measured ordering temperature for 7 of 9 in our first test but only 1 of 11 in a second, where it gave 0.1 to 2 times the measured one, and it was far too high for a ferromagnetic iodide."}, "notes": ["These values belong to the calculated collinear order, which may well not be the real one, and another order would have others.", "The couplings are from the energies of collinear orders, with the relaxed crystal held. 17 runs were made, in cells of up to 28 atoms. The k-meshes have 12 to 24 points.", "The Curie–Weiss temperature is much rougher than an ordering temperature, and can have the wrong sign where couplings compete.", "With the same couplings, quantum spins S would have mean-field and Curie–Weiss temperatures (S + 1)/S times as large as these classical ones.", "With a U the couplings and magnons may still be too strong. Classical spins order too low, which can hide that in the temperature.", "The values leave out spin–orbit coupling.", "The remaining notes are on the crystal's structure and ground state.", "Nearly all the compounds of Fr from which the hull is built are copies of like elements' compounds, so a missing competing phase is likelier than usual.", "In our tests on oxides, the gap in r²SCAN with a U missed measured ones by 0.5 eV on average, and was about as often too wide as too narrow.", "r²SCAN+U+rVV10 can choose the wrong magnetic order, or give one to a crystal that really has none."], "caution": "Some of these results are doubtful; see the notes after them.", "structure": {"cell": {"a": 7.694, "b": 6.157, "c": 7.912, "beta": 101.52}, "sites": [["Fr", "2e", 0.0967, 0.25, 0.3051], ["Fr", "2e", 0.6244, 0.25, 0.4099], ["Fr", "2e", 0.6776, 0.25, 0.9192], ["Co", "2e", 0.2008, 0.25, 0.7792], ["O", "2e", 0.2932, 0.25, 1.002], ["O", "2e", 0.3573, 0.25, 0.6383], ["O", "2e", 0.9729, 0.25, 0.6828]], "relaxed_in": "r²SCAN+U+rVV10 (U = 2.3 eV on Co)", "starting_structure": "a guess, made by putting other elements into another crystal's structure, with its cell estimated from like compounds, by learned potentials and a fit to DFT's volumes"}, "values": {"neel_temperature_K": null}, "ground_state": {"method": "r²SCAN+U+rVV10", "program": "dft", "energy_above_hull_meV_per_atom": 0, "magnetic_order": "antiferromagnetic"}, "notes_on_the_results": {"notes": ["The fit is too poor for any of the figures below to be given as a value. Such a misfit comes from couplings of more than two spins, from orbitals that are filled differently in different orders, or from longer couplings than could be fitted.", "They are fitted to E = −Σ J e·e over pairs of unit vectors, so a positive J favours parallel spins. There are 7 couplings, out to 7.9 Å, which take in those of longer bonds. Of the couplings, 5 are too small to tell from none, and taken as none. The fit misses the energies by 0.29 meV per spin, where those energies span 1.7 meV per spin. The spins are Co 4.0 μB, by the orders' net moments.", "The chief couplings in meV, each with the first atom's number of such neighbours and how their spins lie: Co–Co −0.54 (2 at 6.16 Å, opposed), +0.24 (2 at 7.64 Å, half opposed).", "All of one atom's couplings add up to: Co +1.08 meV. In such a sum each counts as positive where it favours this order. In the model, parallel spins lie 0.83 meV per spin above this order, with the structure held.", "Cooled in UppASD, the model ends in a spiral or canted state, 0.01 meV per spin below this order. That gain is 2.5% of the cooled state's energy. In that state the Co–Co pairs at 7.64 Å that are opposed in this order have a mean cosine of +0.12, and the Co–Co pairs at 7.64 Å that are parallel in this order have a mean cosine of +0.13. The gain is under twice what the fit misses its own energies by, so it doesn't show which state is really lower.", "In a classical Monte Carlo (UppASD) the cooled state orders at 0.18 K, against 4.2 K in mean field. That state isn't the collinear order that was calculated. Its couplings of over a twentieth of the strongest join the spins only into chains. The Monte Carlo's figure then rests on what little holds the order together, and on the shape of the sample that was simulated, so it isn't given as a value. Whether and where the real crystal orders would also depend on quantum fluctuations and on the anisotropy, which is left out. The Curie–Weiss temperature is −2.3 K for these classical spins."]}, "run_times": {"this_property": ["r²SCAN+U+rVV10 single point, 15 runs (28 atoms, spin-polarised): from 41 s to 3.2 min (both of those: 12 k-points) on 16 vCPUs (Intel Xeon), summing to 21 min.", "r²SCAN+U+rVV10 single point, 2 runs (14 atoms, 24 k-points, spin-polarised): 2.8 to 3.2 min each on 4 vCPUs (Intel Xeon).", "UppASD, classical Heisenberg Monte Carlo temperature scan with the model's ground state (4 spins and 8 couplings per cell, supercells of some thousands of spins): 63 s on 16 vCPUs (AMD EPYC).", "Together these used 6.3 vCPU-hours."]}}